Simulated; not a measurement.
{"formula": "Ca4RuN4", "space_group": "P-1", "property": "refractive index and optical absorption", "method": {"name": "r²SCAN by independent particles, moved to HSE06's gap, without excitons, local fields, phonons or spin–orbit coupling", "program": "dft"}, "notes": ["The onsets share the error of HSE06's gap. In our tests on 13 compounds of Ru, Rh or Os without moments, to which it gave under 2.3 eV, HSE06's gap was always wider than the measured one, by 0.35 eV on average.", "Coordinates of k are in the reciprocal axes of the conventional cell."], "caution": "Some of these results are doubtful; see the notes after them.", "values": {"refractive_index_at_long_wavelengths": 3.22, "electronic_permittivity": 10.4, "refractive_index_at_589_nm": 2.7, "refractive_index_at_589_nm_by_polarisation": {"at 58° from a": 2.32, "at 11° from b": 2.92, "at 29° from c": 2.99}, "birefringence_at_long_wavelengths": 0.469, "birefringence_at_589_nm": 0.673, "abbe_number": null, "onset_of_direct_absorption_at_1_per_μm_eV": 1.17, "onset_above_band_gap_eV": 0.3, "onset_of_direct_absorption_at_10_per_μm_eV": 1.24, "direct_absorption_at_589_nm_per_μm": 39, "efficiency_of_an_ideal_solar_cell_0.5_μm_thick_by_direct_absorption_percent": 22.0}, "structure": {"cell": {"a": 6.022, "b": 6.035, "c": 8.573, "alpha": 87.48, "beta": 70.16, "gamma": 69.34}, "sites": [["Ca", "2i", 0.0612, 0.2338, 0.4317], ["Ca", "2i", 0.1908, 0.2265, 0.0192], ["Ca", "2i", 0.2689, 0.7166, 0.1533], ["Ca", "2i", 0.4289, 0.2926, 0.6209], ["Ru", "2i", 0.382, 0.8003, 0.7564], ["N", "2i", 0.1708, -0.0002, 0.6614], ["N", "2i", 0.2695, 0.554, 0.8907], ["N", "2i", 0.3008, 0.4828, 0.3829], ["N", "2i", 0.4206, 0.0232, 0.2018]], "relaxed_in": "r²SCAN", "starting_structure": "a calculated one from the Materials Project"}, "ground_state": {"method": "r²SCAN", "program": "dft", "energy_above_hull_meV_per_atom": 95, "magnetic_order": "none"}, "notes_on_the_results": {"notes": ["The shift to HSE06's gap, of 0.82 eV, is probably set by d or f levels. It would then be false for the other transitions, and this spectrum far from the real one.", "Every transition is moved up by 0.82 eV, which makes the least direct gap 1.17 eV, as in HSE06. The band gap in HSE06 is 0.87 eV, and without phonons nothing is absorbed between the two.", "The transition across r²SCAN's least direct gap, at a point near k = (0.01, 0.5, −0.43), is forbidden or nearly so: its Kane energy 2|p|²/m is under 0.01 eV. No transition at that point up to 3.0 eV higher has a mean Kane energy of 1 eV. But absorption is strong just above that gap, so the transition across the least direct gap doesn't describe the edge.", "The polarisations' onsets lie close together: their spread, from where one reaches 1 per μm to where all do, is 0.04 eV.", "Up to 8 eV, the mean ε₂, smoothed by 0.1 eV, has peaks of 11 at 1.9 eV and 8.1 at 5.0 eV.", "Light of 589 nm lies above the direct gap, so the index there is the real part of a complex one, which we haven't tested and which can change fast with the wavelength. The mean index doesn't rise from 656 nm to 486, where it is 3.26 and 2.18, so it has no Abbe number.", "Sunlight (AM1.5G) offers 52.1 mA/cm² above the band gap of 0.87 eV, of which a film 500 nm thick on a mirror, with no reflection at its front, absorbs 41.4 by direct transitions. With only the radiative loss of a perfect absorber with that gap, a film's efficiency would be 22.0%. That is as uncertain as the absorption near the edge.", "The shift exceeds the gap that it corrects, so the strength of the absorption near the edge is uncertain.", "The remaining notes are on the crystal's structure and ground state.", "In r²SCAN, a gap as narrow as this crystal's is often half the real one, or less."], "on_the_method": {"known_error": "In our test on pyrite, in which so large a shift was set by d levels, this method put the edge of absorption over 1 eV too high."}}, "run_times": {"this_property": ["HSE06 single point with band energies (18 atoms, 60 k-points, bands at 10 k-points): 42 s on 16 vCPUs (AMD EPYC).", "HSE06 single point (18 atoms, 60 k-points): 42 s on 16 vCPUs (AMD EPYC).", "r²SCAN single point with independent-particle optics (18 atoms, 120 k-points, 184 bands, k·p interpolation between the k-points): 44 s on 16 vCPUs (AMD EPYC).", "r²SCAN single point with independent-particle optics (18 atoms, 120 k-points, 1 k-point for the optics, 72 empty bands): 24 s on 16 vCPUs (AMD EPYC).", "Together these used 41 vCPU-minutes."]}}